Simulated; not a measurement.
{"formula": "Co3Ir2", "space_group": "C2/m", "property": "magnetocrystalline anisotropy and orbital moments", "method": {"name": "r²SCAN with spin–orbit coupling, in the projected form, by second variation, summed by tetrahedra, without the spins' canting", "program": "dft", "known_error": "On 20 ferromagnetic metals in our tests, given their measured structures and orders, it had the measured easy direction for 16 and the anisotropy constant within a factor of two for 10, but another order can reverse its sign. r²SCAN has no unique form for spins that can tilt. On 60 random magnets with small cells, in the DFT code but with smearing, older PAW data and coarser k-meshes, the spin–orbit part in its multicollinear form, which we trust less, differed from the projected form's by a median of 21%, and had the other sign for 6."}, "notes": ["The anisotropy field is 2K/M, the magnetic hardness is √(K/μ₀M²), and the bound on the energy product is for a coercivity as large as that field.", "With so heavy an element, second variation can be a third off a self-consistent result.", "The anisotropy is for 0 K, and includes the dipolar energy. We haven't tested the orbital moments against measurements.", "An element's sites are numbered as they come in the structure.", "The remaining notes are on the crystal's structure and ground state.", "r²SCAN puts the magnetic metals Cr, Fe and Co too low in energy beside many of their compounds, so one that has been made can seem unstable, most of all where that element is among its competing phases.", "r²SCAN can give a metal moments that are too large, or that the real one lacks, and can choose the wrong order."], "structure": {"cell": {"a": 8.218, "b": 3.664, "c": 5.811, "beta": 134.43}, "sites": [["Co", "2a", 0, 0, 0], ["Co", "4i", 0.2032, 0, 0.5991], ["Ir", "4i", 0.4037, 0, 0.2041]], "relaxed_in": "r²SCAN", "starting_structure": "a calculated one from the Alexandria database"}, "values": {"anisotropy_constant_MJ_per_m3": 0.69, "anisotropy_energy_meV_per_magnetic_atom": 0.09, "easy_axis": "[1 0 −1]", "hard_axis": "[203]", "direction_is_clear_of_the_k_point_error": true, "anisotropy_field_T": 1.3, "magnetic_hardness_parameter": 0.7, "bound_on_the_energy_product_kJ_per_m3": 352, "spin_magnetisation_T": 1.33, "orbital_moments_μB": {"spins along [1 0 −1]": {"Co1": 0.086, "Co2": 0.079, "Ir": 0.061}, "spins along b": {"Co1": 0.081, "Co2": 0.084, "Ir": 0.075}}}, "ground_state": {"method": "r²SCAN", "program": "dft", "energy_above_hull_meV_per_atom": 68, "magnetic_order": "ferromagnetic"}, "notes_on_the_results": {"notes": ["Spin–orbit coupling is added to the collinear state by second variation. In r²SCAN the spin moments within atomic spheres are Co1 2.10, Co2 2.06, Ir 0.61 μB. The magnetic atoms are taken to be those of Co1 and Co2.", "The easiest direction is [1 0 −1]. Spins along b cost 0.090 meV per magnetic atom more, and along [203], the hardest, 2.065. The barrier between the first two is K = 0.69 MJ/m³, to within about 0.31 from the k-points and how they are summed.", "In meV per magnetic atom, the energy along b less that along [1 0 −1] is made of +0.176 from spin–orbit coupling in second variation with smearing, −0.081 from removing the smearing and −0.005 from the dipolar fields between the atoms (without a sample's shape). Half the change in each element's spin–orbit energy is Co +0.006, Ir +0.016. That splits what two elements cause together equally between them, and would add up to the first part if second order were exact. Here the shares add up to +0.022, which is far from it, so they are at best a rough guide to which element causes the anisotropy.", "Orbital moments are means over a site's atoms, projected on orthogonalised (Löwdin) atomic orbitals, in second variation, and positive where parallel to the atom's spin.", "The dipolar part is summed over the spin density of the run without spin–orbit coupling. It leaves out each atom's field on itself, taking an atom to be all the points that lie nearest to it.", "In its projected form, r²SCAN sees the spin density only along the direction that is being tested, so a tilt of the spins away from that direction has no exchange field. Symmetry lets the spins cant when they lie along some of these directions. The projected form leaves out the energy of that canting, which can exceed the whole anisotropy, and reverse its sign.", "The finest k-mesh has 18,900 points. The directions' energies are summed on it by tetrahedra, which have no smearing but converge more slowly with the k-mesh. The density, the spin and orbital moments and the elements' shares have a Gaussian smearing of 0.1 eV. The PAW data and the cutoff, of 627 eV, are the defaults of the DFT code."]}, "run_times": {"this_property": ["r²SCAN single point (5 atoms, 700 k-points, spin-polarised): 40 s on 4 vCPUs (Intel Xeon).", "NumPy and SciPy, dipolar sum over the spin density: 2 s on 4 vCPUs (Intel Xeon).", "r²SCAN single point with force-theorem magnetic anisotropy, continued from the converged state, 2 runs (5 atoms, 700 k-points, spin-polarised): 4.7 min (5,600-point k-mesh for the non-self-consistent bands) and 14 min (18,900-point k-mesh for the non-self-consistent bands) on 4 vCPUs (Intel Xeon).", "Together these used 76 vCPU-minutes."]}}